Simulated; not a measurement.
{"material": "amorphous Ge₈₄Al₁₆ oxide", "nominal_atomic_percent": {"Al": 5.48, "Ge": 28.77, "O": 65.75}, "how_its_cells_were_made": "The learned potential PET-MAD-S 1.6 cooled 6 melts of about 101 atoms (starting temperature 3300 to 3700 K) at 72 to 82 K/ps, with its pressure corrected to DFT's, to 45% of their starting temperature, and then to 300 K in a few ps. VASP, in r²SCAN+rVV10 without spin, then relaxed each glass's atoms and volume at 0 K. Springs kept the hot anions from pairing. So fast a quench leaves more disorder than a real glass has, and the composition may really crystallise or unmix.", "cell": "Number 3 of 6. One cell's values scatter about the glass's.", "atoms_in_the_cell": {"Al": 4, "Ge": 29, "O": 64}, "structure": {"method": "A learned potential's quench, last relaxed in r²SCAN+rVV10 by our DFT code.", "cubic_cell_side_angstrom": 11.44, "positions_angstrom": {"Al": [[1.6, 2.33, 8.21], [1.06, 7.0, 10.78], [1.22, 11.14, 6.5], [10.23, 5.86, 9.0]], "Ge": [[7.69, 6.06, 10.95], [5.33, 8.03, 5.2], [5.47, 7.72, 1.93], [6.52, 1.72, 2.96], [0.5, 2.39, 5.2], [4.64, 2.32, 9.5], [1.53, 9.66, 3.55], [0.13, 11.35, 9.24], [7.14, 1.04, 7.69], [6.87, 4.73, 2.54], [6.86, 6.99, 8.67], [5.56, 9.76, 7.69], [0.48, 4.64, 1.41], [3.06, 11.04, 8.83], [2.98, 5.03, 9.2], [9.5, 3.57, 11.22], [2.54, 2.78, 2.65], [8.85, 2.25, 5.05], [0.16, 6.73, 3.68], [10.3, 4.94, 5.84], [7.87, 9.14, 4.2], [4.94, 3.56, 4.61], [8.84, 6.82, 2.16], [8.8, 0.39, 10.44], [2.97, 9.11, 0.9], [7.32, 10.31, 1.44], [4.39, 0.6, 0.91], [10.18, 9.5, 2.67], [4.84, 5.54, 6.82]], "O": [[1.27, 2.14, 3.67], [4.65, 10.36, 9.08], [1.6, 8.54, 0.08], [6.15, 6.08, 1.64], [0.58, 5.15, 3.12], [7.72, 7.71, 3.14], [7.02, 8.53, 5.58], [7.79, 1.98, 6.39], [10.32, 10.96, 10.4], [9.07, 9.84, 1.42], [1.27, 10.67, 4.87], [5.42, 1.89, 4.32], [6.36, 11.11, 6.93], [9.85, 5.39, 7.39], [1.89, 3.99, 8.36], [5.95, 0.44, 1.82], [2.76, 10.76, 7.18], [3.37, 1.36, 2.08], [8.4, 0.51, 8.74], [4.65, 6.44, 5.33], [8.93, 1.94, 11.2], [7.19, 10.44, 3.26], [1.37, 7.93, 3.94], [4.58, 8.91, 6.51], [1.71, 10.76, 9.88], [1.91, 3.62, 1.27], [11.41, 6.99, 9.45], [9.58, 9.53, 4.33], [5.1, 8.38, 3.53], [3.72, 6.11, 7.99], [4.87, 1.64, 11.07], [7.92, 4.42, 0.02], [2.91, 9.82, 2.54], [4.38, 4.01, 9.64], [6.47, 5.95, 7.35], [9.1, 3.98, 5.0], [3.96, 7.67, 1.09], [6.76, 8.7, 8.41], [8.48, 6.49, 9.34], [1.38, 1.58, 6.53], [6.42, 3.15, 1.92], [0.35, 1.64, 9.16], [3.19, 1.48, 8.81], [6.03, 2.1, 8.51], [11.39, 10.75, 7.62], [10.43, 1.49, 5.15], [10.24, 4.36, 9.92], [3.54, 3.87, 3.6], [7.47, 11.08, 11.29], [10.53, 3.59, 1.21], [6.28, 4.62, 4.19], [8.65, 7.15, 0.48], [8.58, 5.17, 2.62], [6.35, 8.93, 1.01], [10.41, 7.61, 2.55], [0.37, 4.02, 5.77], [6.15, 6.55, 10.25], [4.63, 3.87, 6.3], [10.51, 6.48, 5.0], [0.27, 10.14, 2.39], [0.25, 6.13, 0.65], [3.85, 10.53, 0.23], [8.16, 1.65, 3.55], [2.46, 5.98, 10.48]]}}, "density": {"method": "The volume that VASP's r²SCAN+rVV10 gave after the learned potential's quench.", "known_error": "It was 4% from the measured density (root mean square) in 45 oxide glasses and dense films.", "g_per_cm3": 3.59}, "thermal_conductivity": {"method": "Calculated by the harmonic theory of Allen and Feldman, in r²SCAN+rVV10 without spin, by our plane-wave PAW DFT code. That relaxed the cell's atoms again at its volume, to 0.003 eV/Å, and found its force constants by perturbation theory, at 500 eV and Γ. They were interpolated to 4×4×4 wavevectors, with the long-ranged forces of the Born charges. A mode's diffusivity sums its couplings to the others by the heat flux, and we gave that sum's delta function a Gaussian's standard deviation of 1.1 meV, which is four spacings of the lower half of the modes. The modes have Bose–Einstein statistics, and the structure is frozen at every temperature. Anharmonicity, the long free paths of sound waves, any electrons' heat and a film's interfaces are left out.", "known_error": "It usually reads low, and it failed its check on films. For about 55 bulk oxide glasses at room temperature, it gave a median 0.8 of the measured value, and 0.65 to 1.1 for eight in ten. About a quarter of those were measured as diffusivities, which we multiplied by our own heat capacities. For 19 oxide and nitride films the median was 0.8 too, but that range was 0.5 to 1.6, and it predicted the changes between one laboratory's films no better than assuming none. In–Zn and In–Ga–Zn oxides read 0.45 to 0.75, and no oxide of Hf or Zr could be checked. Other temperatures are nearly unchecked, and the cold values can be much lower still, as Si₃N₄'s was at 100 K.", "at_300_k_w_per_m_k": 0.581, "along_x_y_and_z_at_300_k_w_per_m_k": [0.559, 0.556, 0.627], "by_temperature_w_per_m_k": {"100 K": 0.364, "150 K": 0.458, "200 K": 0.514, "250 K": 0.553, "300 K": 0.581, "400 K": 0.618, "500 K": 0.64, "600 K": 0.654}}, "dielectric_response": {"method": "Perturbation theory in r²SCAN+rVV10 by our DFT code, on a shifted 2×2×2 mesh, with the ions' part from the harmonic modes at Γ. One soft mode can dominate that part in a cell.", "known_error": "These weren't themselves checked against measurements. In 356 oxide cells both constants were a median 2% above those of a method in VASP, whose static constant erred by about 25% against measured oxides. That one was 1.6 to 1.8 times too high for five of nine films with much La or Zr, and only 0.4 to 0.6 of the four highest measured constants, those of Nb₂O₅, SrTa₂O₆, LaLuO₃ and a bismuth borate.", "electronic_dielectric_constant": 2.66, "static_dielectric_constant": 5.78, "mean_born_charges_e": {"Al": 2.72, "Ge": 3.25, "O": -1.64}}, "run_times": ["r²SCAN+rVV10 relaxation, perturbation theory with a field and Allen–Feldman sums in our DFT code (97 atoms): 546 s on 16 vCPUs (AMD EPYC)."]}